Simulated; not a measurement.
{"formula": "ZnSiAsP", "space_group": "I2_12_12_1", "property": "point defect", "of": {"defect": "Nb on Si's site"}, "method": {"name": "DD-RSH-CAM supercell at one k-point, with the atoms held where r²SCAN left them after a search in PBEsol, and corrected for its size", "program": "VASP 6.6.1, with our DFT code for the band gap and the permittivities, and pydefect 0.10.1 for the correction", "known_error": "Seventeen donors' levels were 0.19 eV from measured ones on average, but the six deeper than 0.1 eV were 0.4 off and the worst 1.7."}, "notes": ["VASP then ran DD-RSH-CAM on three of the defect's structures and on the perfect cell, with the atoms held. Those are the states that were stable in r²SCAN or might become so, with any other spin that lay lowest in PBEsol but that neither of the two could hold, and the hybrid hasn't tested any other charge. The valence-band top is the perfect cell's highest level, moved by r²SCAN's step from its k-point to the true top, and the gap of 1.9 eV is DD-RSH-CAM's by our DFT code. DD-RSH-CAM's share of exact exchange falls from 100% at short range to 10% at long range, which is the inverse of the crystal's electronic permittivity, and is half way between at 0.4 Å.", "Where Nb has a partly filled d or f shell, its levels are less sure, since its structures and spins come from semilocal functionals, and a hybrid too can misplace such a shell.", "Each charge's spin was chosen at a k-point that splits degenerate levels, and in PBEsol unless another came close there, so a higher one may be the true one. Only the nearest neighbours are listed, so longer bonds may be left out.", "The remaining notes are on the crystal's structure and ground state.", "The gap in r²SCAN is typically 20 to 30% too narrow, by our tests."], "structure": {"cell": {"a": 5.471, "b": 5.509, "c": 10.694}, "sites": [["Zn", "4c", 0, 0.25, 0.1175], ["Si", "4c", 0, 0.25, 0.6213], ["As", "4a", 0.26, 0, 0.25], ["P", "4b", 0.25, 0.5197, 0]], "relaxed_in": "r²SCAN", "starting_structure": "a calculated one from the Materials Project"}, "values": {"host_band_gap_eV": 1.85, "stable_charges": [1, 0, -1], "transition_levels": [{"charges": "+1/0", "above_valence_band_eV": 0.52, "below_conduction_band_eV": 1.33}, {"charges": "0/-1", "above_valence_band_eV": 1.36, "below_conduction_band_eV": 0.49}]}, "ground_state": {"method": "r²SCAN", "program": "our DFT code", "energy_above_hull_meV_per_atom": 8, "magnetic_order": "none"}, "notes_on_the_results": {"notes": ["Charges from +1 to −3 were calculated, in a supercell of 48 atoms whose images lie 10.2 Å apart. There, at one mean-value k-point, away from Γ, VASP relaxed 20 defect structures with PBEsol, and then, with r²SCAN, the best at each charge that the defect held. A relaxation stops, often at its first step in the second functional, once it is predicted to gain under 4 meV more in the first or 8 meV in the second, and that gain is counted. One that runs out of steps may have up to 50 meV left. The size correction (after Kumagai and Oba) uses a static permittivity of 11.9.", "As the Fermi level rises through the gap, the defect's charge goes from +1 to 0, then −1. (+1/0) lies 0.52 eV above the valence-band top and 1.33 eV below the conduction-band bottom. (0/−1) lies 1.36 eV above the valence-band top and 0.49 eV below the conduction-band bottom.", "Counting from the valence-band top, the study from r²SCAN's energies, in HSE06's gap of 1.8 eV, has (+1/0) at 0.63 eV; (0/−1) at 1.38 eV. That puts (+1/0) 1.19 eV and (0/−1) 0.44 eV below HSE06's conduction-band bottom.", "At a charge of +1, it has 2 P at 2.41 Å and 2 As at 2.47 Å, where Si had 2 P at 2.27 Å and 2 As at 2.35 Å. At a charge of 0, with one unpaired electron and 83% of the atoms' spin on one Nb, it has 2 P at 2.42 Å and 2 As at 2.50 Å, where Si had 2 P at 2.27 Å and 2 As at 2.35 Å. At a charge of −1, with two unpaired electrons and 85% of the atoms' spin on one Nb, it has 2 P at 2.43 Å and 2 As at 2.50 Å, where Si had 2 P at 2.27 Å and 2 As at 2.35 Å."]}, "run_times": {"this_property": ["Our DFT code, r²SCAN DFPT permittivity and Born charges with their ground state (8 atoms, 128 k-points, 432-point k-mesh for the density and further k-points of its own for the field's response): 26 s on 16 vCPUs (AMD EPYC).", "Our DFT code, RPA@r²SCAN dielectric matrix at one q-point with its ground state (8 atoms, 4 k-points, 672 empty bands, 150 eV screening cutoff): 10 s on 16 vCPUs (AMD EPYC).", "Our DFT code, DD-RSH-CAM single point (8 atoms, 5×5×5 k-mesh): 56 s on 16 vCPUs (AMD EPYC).", "Our DFT code, DD-RSH-CAM's screened stand-in single point with band energies (8 atoms, 5×5×5 k-mesh, bands at 3 k-points): 1.7 min on 16 vCPUs (AMD EPYC).", "Our DFT code, r²SCAN single point (8 atoms, 72 k-points): 11 s on 4 vCPUs (Intel Xeon Platinum 8259CL).", "Our DFT code, HSE06 single point with band energies (8 atoms, 5×5×5 k-mesh, bands at 3 k-points): 69 s on 16 vCPUs (AMD EPYC).", "Our DFT code, r²SCAN single point with band energies (8 atoms, 128 k-points, bands at 4 k-points): 10 s on 4 vCPUs (AMD EPYC).", "Our DFT code, r²SCAN DFPT Γ-point phonons, permittivity and Born charges with their ground state (8 atoms, 128 k-points, 432-point k-mesh for the density and further k-points of its own for the field's response): 43 s on 16 vCPUs (AMD EPYC).", "pydefect, finite-size charge corrections, 26 runs: 2 to 3 s each on 4 vCPUs, summing to 56 s.", "Its runs, timed or not, include those on the perfect crystal, and the semilocal search for the defect's structures."]}}